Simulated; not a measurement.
{"formula": "ZnP2", "space_group": "P2_1/c", "property": "core-level binding energy in X-ray photoemission", "of": {"line": "Zn 2p3/2"}, "method": {"name": "HSE06 without the valence electrons' spin–orbit coupling, with a core electron taken out of one atom in a supercell of 48 atoms, and the valence electrons relaxed (ΔSCF)", "program": "dft", "known_error": "In our tests without moments, this calculation in HSE06 put 15 measured lines of elements past Ti too low by 0.4 to 2.8 eV, so only differences between one element's crystals should be set against measurements."}, "notes": ["The hole leaves the supercell charged. The DFT code adds 0.23 eV for its periodic images, with the electrons' permittivity of 8.5 to 9.9 that it gives in r²SCAN.", "Counted from the valence band's top, an energy tells as much of that top as of the atom's charge, and a spectrum that is counted from the Fermi level would lie higher.", "The sites of Zn are numbered as the structure lists them, and a value without a site is the mean over its atoms.", "The energies are the calculation's own, with no measured line to set their scale. In the supercell, the DFT code's search for a lower state of the electrons was off. Satellites, vibrations and surfaces are left out."], "structure": {"cell": {"a": 8.811, "b": 7.264, "c": 7.533, "beta": 102.34}, "sites": [["Zn", "4e", 0.082, 0.2471, 0.3945], ["Zn", "4e", 0.3923, 0.5962, 0.2243], ["P", "4e", 0.0766, 0.744, 0.8948], ["P", "4e", 0.2351, 0.5191, 0.44], ["P", "4e", 0.242, 0.5157, 0.9282], ["P", "4e", 0.3756, 0.573, 0.7165]], "relaxed_in": "r²SCAN", "starting_structure": "a calculated one from the Materials Project"}, "values": {"binding_energy_from_the_valence_band_top_eV": 1018.74, "binding_energy_from_the_valence_band_top_by_site_eV": {"Zn1": 1018.72, "Zn2": 1018.76}, "counted_from": "the valence band's top"}, "ground_state": {"method": "r²SCAN", "program": "dft", "energy_above_hull_meV_per_atom": 0, "magnetic_order": "none"}, "notes_on_the_results": {"notes": ["The same calculation in plain r²SCAN gives a mean of 1024.36 eV. Part of that difference is the core's own, and alike in all of the element's crystals.", "The remaining notes are on the crystal's structure and ground state.", "At its size, the gap in r²SCAN is typically 20 to 40% too narrow, by our tests, and can be under half the real one."]}, "run_times": {"this_property": ["HSE06 single point (24 atoms, 16 k-points): 29 s on 16 vCPUs (AMD EPYC).", "r²SCAN DFPT permittivity and Born charges with their ground state (24 atoms, 72 k-points, 294-point k-mesh for the density and further k-points of its own for the field's response): 5.2 min on 16 vCPUs (AMD EPYC).", "pydefect, image-charge correction: 2 s on 4 vCPUs (AMD EPYC).", "HSE06 ΔSCF core-level binding energy from a ground state and a spin-polarised core-hole run, 2 runs (48 atoms, 2×2×2 k-mesh): 21 to 24 min each on 32 vCPUs (Intel Xeon).", "r²SCAN single point (24 atoms, 16 k-points): 7 s on 4 vCPUs (AMD EPYC).", "r²SCAN ΔSCF core-level binding energy from a ground state and a spin-polarised core-hole run, 2 runs (48 atoms, 2×2×2 k-mesh): 53 to 66 s each on 16 vCPUs (AMD EPYC).", "Together these used 26 vCPU-hours."]}}